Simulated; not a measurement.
{"formula": "V2MnRu5", "space_group": "I4/mmm", "property": "plasma frequency and Fermi velocity", "method": {"name": "r²SCAN", "program": "The DFT code and BoltzTraP2 26.3.1", "known_error": "In our tests on 28 metals, its plasma frequencies missed the measured ones by 13% in the median and were mostly too high, most of all in the magnets Fe and FeSn, at 1.7 and 2.6 times the measured."}, "notes": ["BoltzTraP2 interpolated the bands from 1183 irreducible k-points. The sums over the Fermi surface are at 300 K, without spin–orbit coupling. The plasma frequency is Drude's, unscreened. All electrons are taken to have one mean free path λ, which isn't calculated. Correlations that make electrons heavier are left out.", "These are the figures of the magnetic order that is given, and can change much with that order.", "The remaining notes are on the crystal's structure and ground state.", "r²SCAN can give a metal moments that are too large, or that the real one lacks, and can choose the wrong order."], "caution": "The crystal's structure or ground state is in some doubt; see the notes after the results.", "values": {"plasma_frequency_eV": 5.56, "rms_fermi_velocity_1e5_m_per_s": 3.64, "resistivity_times_mean_free_path_1e-16_ohm_m2": 6.58, "spin_polarisation_of_current_percent": -3}, "structure": {"cell": {"a": 5.405, "c": 7.356}, "sites": [["V", "4c", 0, 0.5, 0], ["Mn", "2a", 0, 0, 0], ["Ru", "2b", 0, 0, 0.5], ["Ru", "8f", 0.25, 0.25, 0.25]], "relaxed_in": "r²SCAN", "starting_structure": "a calculated one from the Alexandria database"}, "ground_state": {"method": "r²SCAN", "program": "dft", "energy_above_hull_meV_per_atom": 158, "magnetic_order": "ferrimagnetic", "kind_of_order_is_decided_in_this_method": false}, "notes_on_the_results": {"notes": ["The resistivity times λ is 6.55 × 10⁻¹⁶ Ω m² in the ab plane and 6.64 along c, with a harmonic mean of 6.58.", "The mean plasma frequency is 3.87 eV for the majority spin and 4.00 eV for the minority spin, which add in squares. In these sums the two spins have 0.53 and 0.67 states per eV and atom, with root-mean-square velocities of 3.81 and 3.50 × 10⁵ m/s. With one relaxation time, the current's spin polarisation is 3%, in favour of the minority spin.", "The remaining notes are on the crystal's structure and ground state.", "The magnetic order is undecided, since the lowest states are too close to rank with confidence."]}, "run_times": {"this_property": ["r²SCAN single point with band energies, 8 runs (8 atoms, 1,024 k-points, spin-polarised): from 13 s (bands at 183 k-points) to 64 s (bands at 591 k-points) on 16 vCPUs, summing to 4.9 min.", "BoltzTraP2, band interpolation and Boltzmann transport, 4 runs (8 atoms): from 12 s (21 bands, 75 irreducible k-points) to 26 s (22 bands, 1,183 irreducible k-points) on 4 vCPUs (AMD EPYC), summing to 73 s.", "Together these used 83 vCPU-minutes."]}}